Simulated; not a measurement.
{"formula": "CsBaNp2O7", "space_group": "P4/mmm", "property": "band gap", "method": {"name": "HSE06, without phonons or spin–orbit coupling", "program": "dft", "known_error": "We have no test on such magnets, and in our tests on four magnetic dioxides of actinides HSE06 missed the measured gap by 0.3 eV on average."}, "notes": ["The least direct gap is taken within one spin.", "Whether the gap is direct is judged in the zone of the magnetic cell, which is twice as large as the crystal's primitive cell and folds its bands.", "HSE06 with spin–orbit coupling isn't set up here for magnets.", "Spin–orbit coupling, which is left out, splits a partly filled f shell, and may change this gap markedly.", "The remaining notes are on the crystal's structure and ground state.", "A partly filled 5f shell has several states in r²SCAN, and a calculation can end in one that is up to 0.1 eV per atom above the lowest, with another gap and another ranking of the magnetic orders.", "The ground state's moments on neptunium are the spins alone, without the orbital moments that spin–orbit coupling brings. The real moments on neptunium, and their order, may be quite different, or they may vanish.", "r²SCAN puts the filled 5f levels of neptunium too high and the empty ones too low, so the real gap may be much wider than r²SCAN's, as it was by 1.5 to 2 eV in our tests of three dioxides.", "The ground state's two gaps alone don't show whether spin–orbit coupling has inverted the bands.", "r²SCAN can choose the wrong magnetic order, or give one to a crystal that really has none."], "caution": "The crystal's structure or ground state is in some doubt; see the notes after the results.", "values": {"band_gap_eV": 2.27, "gap_type": "indirect", "least_direct_gap_eV": 2.34, "band_gap_with_spin_orbit_eV": null}, "structure": {"cell": {"a": 4.303, "c": 11.003}, "sites": [["Cs", "1a", 0, 0, 0], ["Ba", "1b", 0, 0, 0.5], ["Np", "2h", 0.5, 0.5, 0.303], ["O", "1d", 0.5, 0.5, 0.5], ["O", "2h", 0.5, 0.5, 0.1337], ["O", "4i", 0, 0.5, 0.3262]], "relaxed_in": "r²SCAN", "starting_structure": "a calculated one from the Alexandria database"}, "ground_state": {"method": "r²SCAN", "program": "dft", "energy_above_hull_meV_per_atom": 90, "band_gap_eV": 0.39, "band_gap_with_spin_orbit_eV": 0.13, "magnetic_order": "ferromagnetic"}, "notes_on_the_results": {"notes": ["Both edges belong to the majority spin.", "The remaining notes are on the crystal's structure and ground state.", "In its magnetic order, a distortion shifts atoms by up to 0.07 Å, which is averaged out in the structure that is given."]}, "run_times": {"this_property": ["HSE06 single point with band energies, 2 runs (22 atoms, 25 k-points, bands at 5 k-points, spin-polarised): 9.1 to 18 min each on 16 vCPUs (Intel Xeon).", "PBEsol+U single point, 2 runs (22 atoms, 9 k-points, spin-polarised): 35 to 39 s each on 4 vCPUs (Intel Xeon).", "PBEsol+U search for the lowest filling of the orbitals (22 atoms, 9 k-points, spin-polarised, light settings): 5.0 min on 4 vCPUs (Intel Xeon).", "Together these used 7.7 vCPU-hours."]}}